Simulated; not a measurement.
{"formula": "Ce3Tl", "space_group": "Pm-3m", "property": "core-level binding energy in X-ray photoemission", "of": {"line": "Ce 3d5/2"}, "method": {"name": "HSE06 without the valence electrons' spin–orbit coupling, with a core electron lifted to the Fermi level on one atom in a supercell of 32 atoms, and the valence electrons relaxed (ΔSCF)", "program": "our DFT code", "known_error": "In our tests without moments, this calculation in HSE06 put 15 measured lines of elements past Ti too low by 0.4 to 2.8 eV, so only differences between one element's crystals should be set against measurements."}, "notes": ["The spins were started in the crystal's ferromagnetic order. The calculated moment on Ce, if it is real, would split the line into a multiplet. The hole's spin is lined up with it in the cheaper way, and only that one energy is given. Whether the hole leaves its atom in the same spin state isn't checked.", "A real line of Ce is often split, since a hole can change the filling of the f shell or couple to it, and this gives only one energy for it.", "The energies are the calculation's own, with no measured line to set their scale. In the supercell, our DFT code's search for a lower state of the electrons was off. Satellites, vibrations and surfaces are left out.", "The remaining notes are on the crystal's structure and ground state.", "r²SCAN leaves the 4f electron of trivalent Ce at the Fermi level, which can make an insulator a metal. A partly filled 4f shell has several states in r²SCAN, and a calculation can end in one that is up to 0.1 eV per atom above the lowest.", "r²SCAN can give a metal moments that are too large, or that the real one lacks, and can choose the wrong order."], "caution": "The crystal's structure or ground state is in some doubt; see the notes after the results.", "values": {"binding_energy_from_the_fermi_level_eV": 872.54, "counted_from": "the Fermi level"}, "structure": {"cell": {"a": 4.906}, "sites": [["Ce", "3c", 0, 0.5, 0.5], ["Tl", "1a", 0, 0, 0]], "relaxed_in": "r²SCAN", "starting_structure": "a measured one from the Crystallography Open Database"}, "ground_state": {"method": "r²SCAN", "program": "our DFT code", "energy_above_hull_meV_per_atom": 0, "magnetic_order": "ferromagnetic", "kind_of_order_is_decided_in_this_method": false}, "notes_on_the_results": {"notes": ["The same calculation in plain r²SCAN gives 875.13 eV. Part of that difference is the core's own, and alike in all of the element's crystals.", "In VASP's r²SCAN this hole's atom ended in another spin state.", "The remaining notes are on the crystal's structure and ground state.", "Its volume ends 6% smaller than in the measured structure from which it began, which is beyond the usual error.", "The magnetic order is undecided, since the states that were compared may fill their orbitals differently."]}, "run_times": {"this_property": ["Our DFT code, HSE06 single point (4 atoms, 256 k-points, spin-polarised): 1.9 min on 16 vCPUs (AMD EPYC).", "Our DFT code, HSE06 ΔSCF core-level binding energy from a ground state and a core-hole run (32 atoms, 32 k-points, spin-polarised): 3.4 h on 32 vCPUs (AMD EPYC).", "Our DFT code, r²SCAN single point (4 atoms, 256 k-points, spin-polarised): 21 s on 4 vCPUs (AMD EPYC).", "Our DFT code, r²SCAN ΔSCF core-level binding energy from a ground state and a core-hole run (32 atoms, 32 k-points, spin-polarised): 8.9 min on 16 vCPUs (AMD EPYC).", "Together these used 111 vCPU-hours."]}}